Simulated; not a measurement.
{"formula": "Mg2CoB6", "space_group": "Pbam", "property": "orbital make-up of the electronic states", "method": {"name": "r²SCAN, with Löwdin's projections of the states", "program": "our DFT code", "known_error": "In our tests on 61 crystals, our DFT code and VASP agreed within 0.05 eV on a centre and 1 point on a share nine times in ten, but another choice of orbitals often changes a share by 10 to 60% of itself, and typically moves a centre by 0.1 eV, or by 0.3 for an early metal's d and 0.7 for a metal's p."}, "notes": ["Our DFT code projects the states on free atoms' orbitals, made orthogonal by Löwdin's method, and our own script averages over energy, so counts and shares are approximate.", "A shell's centre is the mean energy of the middle 80% of its filled states, over all its element's atoms, and its marks are the means around their 10% and 90% points. Its count includes its share of the bonds, so a formally empty shell has one too.", "Energies are from the Fermi level, and states are counted down to −12 eV, or −17 for B 2p. A shell may have gaps between its marks, so its centre is a mean and needn't be a level. Weight in a distant band can pull a mark far out, and the centre too.", "Densities of states are of both spins, and are converged to about 5%, except beside narrow peaks and in dips. Those at the Fermi level are averaged over about 0.1 eV, so beside a steep edge they take in its tail.", "The rest of the states lies in shells that aren't named, such as most elements' outer s, or in no orbital, as between the atoms. Most metals' empty p shells aren't projected on, so their neighbours' counts and shares take in part of that weight."], "values": {"filled_shells": {"Co 3d": {"electrons_per_atom": 7.8, "centre_eV": -2.48, "lower_mark_eV": -5.1, "upper_mark_eV": -1.1}, "B 2p": {"electrons_per_atom": 2.8, "centre_eV": -4.49, "lower_mark_eV": -9.6, "upper_mark_eV": -1.3}}, "states_at_the_fermi_level_per_eV_per_atom": 0.18, "mean_states_per_eV_per_atom_in_ranges_from_the_fermi_level": {"−1.5 to 0 eV": 0.28, "−0.3 to 0 eV": 0.16, "0 to 0.3 eV": 0.16, "0 to 1.5 eV": 0.19}, "shares_at_the_fermi_level_percent": {"B 2p": 59, "Co 3d": 33, "the rest": 9}, "states_at_the_fermi_level_per_eV_per_atom_of_its_element": {"Co 3d": 0.52, "B 2p": 0.15}}, "structure": {"cell": {"a": 8.767, "b": 11.022, "c": 3.237}, "sites": [["Mg", "4g", 0.0569, 0.1306, 0], ["Mg", "4g", 0.1755, 0.4148, 0], ["Co", "4g", 0.1416, 0.6815, 0], ["B", "4h", 0.0169, 0.2887, 0.5], ["B", "4h", 0.0558, 0.5664, 0.5], ["B", "4h", 0.0961, 0.974, 0.5], ["B", "4h", 0.1308, 0.8171, 0.5], ["B", "4h", 0.2063, 0.2375, 0.5], ["B", "4h", 0.2479, 0.0808, 0.5]], "relaxed_in": "r²SCAN", "starting_structure": "a calculated one from the Open Quantum Materials Database"}, "ground_state": {"method": "r²SCAN", "program": "our DFT code", "energy_above_hull_meV_per_atom": 0, "magnetic_order": "none"}, "notes_on_the_results": {"notes": ["Within 1.5 eV of the Fermi level the density of states, per eV and atom and averaged over about 0.1 eV, is highest (0.63) at the lower end of that range. Within 1.5 eV of the Fermi level it is lowest (0.085) at +0.50 eV."]}, "run_times": {"this_property": ["Our DFT code, r²SCAN single point with density of states (36 atoms, 176 k-points, 960-point k-mesh for the density of states): 2.5 min on 16 vCPUs (Intel Xeon)."]}}